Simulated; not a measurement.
{"subject": "A step of wet etching: the Ga–As bond of Ga(OH)₂(H₂O)–AsH₂, attacked in water by HF, with 6 further water molecules", "context": "The cluster is a free molecule that stands for one site of GaAs, with no lattice to hold it. A metal starts with at most four neighbours here, fewer than it has in many solids, and so may react far more easily than its film. Its levels include its uptake of water, which is taken to be fast, so they aren't like for like with a nonmetal's. It can take up only the case's own few waters, which it shares with any second metal, so it may still have too few. The etchant is met in dilute HF. Clusters and etchants are crossed systematically, so this needn't be a workable etch, and one step's rate isn't a film's etch rate.", "cluster_smiles": "[OH][Ga:1]([OH])(<-[OH2])[AsH2:2]", "etchant_smiles": "[FH:3]", "numbered_atoms": "1 is the centre, 2 leaves it, and 3 or an atom like it attacks. Protons on N, O, S and halogens are free to move, so the names are of the starting forms.", "total_charge": 0, "method": {"search": "A learned potential (OrbMol-v2), with a correction for the solvent that we fitted to DFT, searched at random for the complexes, intermediates and saddles, with protons passing directly or by way of the other molecules. It kept only paths on which the named etchant breaks the named bond, though a water may bind the centre too, and which leave the cluster's other bonds whole. So an attack by another of the molecules, on another bond or on a capping group may be faster. Most of that search ran on a quicker network that we taught to copy the potential, which then refined the lowest. A second search tried more of the waters on each metal, and other ways of sharing them and their protons, at the minima and saddles of the likelier paths, and a third did so again at those that then seemed to decide the barrier. DFT converged those that seemed clearly lower, and ωB97M-V chose among them. B3LYP-D4 binds each of a metal's ligands about 10 kJ/mol more weakly than ωB97M-V. That, and its liking for H₃O⁺, were then allowed for in choosing those forms, the paths and the side wells. All structures are closed shells, so no path by way of radicals, or of the solid's own electrons and holes, was searched.", "structures_and_vibrations": "B3LYP-D4 in PySCF, in a C-PCM continuum of water with SMD's radii (but at least 2 Å for metals), then converged the lowest candidates, followed each saddle downhill to both its ends by relaxations in short steps, and gave the vibrations, by differences of its forces. Its basis is def2-SVP on H to F, and def2-TZVP on heavier atoms without the main groups' f functions, with diffuse functions on N, chalcogens and halogens. Every structure, vibration and energy here is from DFT or beyond. ", "energies": "Final energies are single points by PySCF, in the def2-TZVPD basis with density fitting, in SMD's continuum of water at 25 °C, with SMD18's radii for Br and I and at least 2 Å for each metal. Elements past Kr have def2's scalar-relativistic core potentials, and there is no other relativity, no spin–orbit coupling and no counterpoise correction. The second continuum is C-PCM, with 1.2 times the van der Waals radii (1.32 Å for H, and at least 2.4 Å for metals) and no surface tensions. The values in a vacuum are on the same structures. There most ions with two or more negative charges don't bind their last electrons, which only the basis holds in. CCSD(T) is a composite estimate of its basis limit in a vacuum, with ωB97M-V's solvation energy added: Hartree–Fock in quadruple zeta, MP2's correlation extrapolated from triple and quadruple zeta (both by PySCF), and Psi4's DLPNO-CCSD(T) less its local MP2 in triple zeta, with its normal cut-offs, but for a tight one on pairs and looser ones on triples. The bases are jun-cc-pV(n+d)Z for H, B to F and Al to Cl, cc-pwCVnZ for the d block, and aug-cc-pwCVnZ less its highest diffuse shell for the heavier p block, with core potentials from Cu on. The d block's outer cores and the heavier p block's d shells are correlated, and other cores are frozen. On 14 small reactions of ours, the local approximation was 0.014 eV (0.6% of their mean size) from canonical CCSD(T) on average, and at most 0.04 eV (3%), and bound every complex a little too weakly.", "charges_and_bond_orders": "Charges, Wiberg's bond orders (both in intrinsic atomic orbitals) and frontier levels are ωB97M-V's in SMD. Atoms are numbered by their lines in that point's own structure, and angles are in degrees.", "free_energies": "A free energy adds to each method's energy the zero-point and thermal terms of a rigid rotor and harmonic oscillator, with Grimme's free-rotor entropy for soft modes, at 1 mol/L. Each state is the lowest arrangement that was found for it, with no symmetry number or entropy of conformers, so values are for one bond. Changes of conformer and of hydrogen bonds, the moves of protons away from an intermediate's centre or within the reactants' and products' complexes, and a metal's uptake of water are all taken to be fast.", "barriers_and_rates": "The barrier is the largest rise in free energy along the path, from the separate reactants, their complex, or any intermediate that is reached before that rise's top. B3LYP-D4, with estimated thermal terms, judges which minima off the path are so reached. But where such a minimum seemed deep enough to raise the barrier, and its way in lay within about 30 kJ/mol of that top, ωB97M-V at 25 °C settles it for all methods. Every method's barrier is along the path that is lowest by ωB97M-V, which needn't be its own lowest. Rates are Eyring's, with no tunnelling or recrossing. The continuum is that of pure water at 25 °C at every temperature, which is a rough stand-in for a hot or concentrated bath, and its own entropy is counted in the energy. Bringing molecules together costs a gas's entropy here, so a barrier from the separate reactants probably grows too fast with temperature, by roughly 15 kJ/mol in 100 K, and these rates give no reliable activation energy."}, "known_errors": "These calculations missed their check against measurements, in every method. On 31 measured rates of molecules in water, ωB97M-V's barriers are 13 kJ/mol (17%) off on average, which is over a hundredfold in rate. It orders 49 of 53 clearly different pairs of molecules' rates rightly, but its differences are about as far off as the measured ones are large. Against 19 etch rates of Si, Ge and their compounds, each taken as one site's barrier, it's 27 kJ/mol (30%) off, and orders only 16 of 21 clear pairs rightly, so it doesn't predict selectivities. Its 22 activation energies are 30 kJ/mol (51%) too low on average. No molecule tested an oxidation, fluoride's attack on Si, or any bond of Si or Ge but Si–O, and nothing tested HfO₂, ZrO₂, a low-k film or any III–V compound but AlN. For metals, ωB97M-V's barriers are 15 kJ/mol (29%) too low on average for eight exchanges on dissolved Al and Ga. Against nine etch rates of metals' oxides they are 44 (54%) too low, and order only 8 of 14 clear pairs rightly. In our own tests, three new searches in place of the one, with an earlier and less thorough way of following them up, moved 102 barriers by 4 kJ/mol (6%) on average, 13 of them by over 10, and by at most 26. Converging and vibrating the structures again in a triple-zeta basis on every atom moved 21 smaller cases' barriers by 1.2 kJ/mol (1.4%) on average, and by at most 4. The forces leave out the grid's response. Adding it, on a finer grid, moved 34 structures' free energies by 0.3 kJ/mol on average (0.4% of a typical barrier), and by at most 3.", "separate_reactants": {"about": "The zero of every level is the cluster alone at 1 mol/L, and the etchant together with its waters at 1 mol/L, each in the continuum. Its metal has taken up no more water there, so the other levels include any that it then binds.", "cluster": {"centre": "Ga2", "centre's_charge": 1.08, "centre's_neighbours": [{"atoms": "Ga2–As5", "group": "AsH₂, which leaves", "length_ang": 2.428, "bond_order": 0.95, "charge": -0.14}, {"atoms": "Ga2–O1", "group": "OH", "length_ang": 1.856, "bond_order": 0.68, "charge": -0.94, "hydrogen_bonds_accepted": 0, "angle_from_the_leaving_atom": 122}, {"atoms": "Ga2–O3", "group": "OH₂", "length_ang": 2.097, "bond_order": 0.33, "charge": -0.68, "hydrogen_bonds_accepted": 0, "angle_from_the_leaving_atom": 106}, {"atoms": "Ga2–O4", "group": "OH", "length_ang": 1.854, "bond_order": 0.68, "charge": -0.94, "hydrogen_bonds_accepted": 0, "angle_from_the_leaving_atom": 123}], "highest_filled_eV": -8.891, "lowest_empty_eV": 0.555}, "etchant_with_its_waters": {"molecules": "HF + 6 H₂O", "highest_filled_eV": -11.589}}, "mechanism": "binding first: the metal takes a new group, beside its waters or in place of one, and the bond breaks afterwards", "lowest_path_found": [{"point": "the reactants' complex", "molecules": "AsGaH₇O₃⁺ + F⁻ + 6 H₂O", "free_energy_at_25_C_kJ_per_mol": {"ωB97M-V": -19.1, "PBE0-D3(BJ)": -26.6, "r²SCAN-D4": -29.6, "LC-ωPBE-D3(BJ)": -18.5, "ωB97M-V in C-PCM": -25.3}, "energy_without_thermal_terms_by_ωB97M-V_kJ_per_mol": -99.2, "centre": "Ga2", "centre's_charge": 1.08, "centre's_neighbours": [{"atoms": "Ga2–As5", "group": "AsH₂, which leaves", "length_ang": 2.417, "bond_order": 1.0, "charge": -0.1}, {"atoms": "Ga2–O1", "group": "OH₂", "length_ang": 1.958, "bond_order": 0.46, "charge": -0.72, "hydrogen_bonds_accepted": 0, "angle_from_the_leaving_atom": 111}, {"atoms": "Ga2–O3", "group": "OH", "length_ang": 1.857, "bond_order": 0.67, "charge": -0.87, "hydrogen_bonds_accepted": 1, "angle_from_the_leaving_atom": 128}, {"atoms": "Ga2–O12", "group": "OH₂", "length_ang": 1.955, "bond_order": 0.47, "charge": -0.74, "hydrogen_bonds_accepted": 0, "angle_from_the_leaving_atom": 110}]}, {"point": "saddle 1", "what": "Between the two ends of its descents, Ga2–F6 forms.", "unstable_mode_per_cm": "106i", "that_mode_mostly_changes": ["Ga2–F6"], "free_energy_at_25_C_kJ_per_mol": {"ωB97M-V": 11.8, "PBE0-D3(BJ)": 12.9, "r²SCAN-D4": 1.7, "LC-ωPBE-D3(BJ)": 18.4, "ωB97M-V in C-PCM": 2.5}, "energy_without_thermal_terms_by_ωB97M-V_kJ_per_mol": -73.2, "centre": "Ga2", "centre's_charge": 1.05, "centre's_neighbours": [{"atoms": "Ga2–As5", "group": "AsH₂, which leaves", "length_ang": 2.424, "bond_order": 0.98, "charge": -0.12}, {"atoms": "Ga2–O1", "group": "OH₂", "length_ang": 1.961, "bond_order": 0.46, "charge": -0.71, "hydrogen_bonds_accepted": 0, "angle_from_the_leaving_atom": 120}, {"atoms": "Ga2–O3", "group": "OH", "length_ang": 1.902, "bond_order": 0.59, "charge": -0.89, "hydrogen_bonds_accepted": 1, "angle_from_the_leaving_atom": 114}, {"atoms": "Ga2–F6", "group": "F", "length_ang": 2.388, "bond_order": 0.2, "charge": -0.66, "hydrogen_bonds_accepted": 2, "angle_from_the_leaving_atom": 85}, {"atoms": "Ga2–O12", "group": "OH₂", "length_ang": 1.99, "bond_order": 0.43, "charge": -0.7, "hydrogen_bonds_accepted": 0, "angle_from_the_leaving_atom": 116}]}, {"point": "intermediate 1", "what": "an intermediate with the bond whole, and a new group other than water on the metal", "molecules": "AsGaH₅O₂F + 7 H₂O", "free_energy_at_25_C_kJ_per_mol": {"ωB97M-V": -28.8, "PBE0-D3(BJ)": -33.4, "r²SCAN-D4": -36.4, "LC-ωPBE-D3(BJ)": -24.1, "ωB97M-V in C-PCM": -37.3}, "energy_without_thermal_terms_by_ωB97M-V_kJ_per_mol": -110.3, "centre": "Ga2", "centre's_charge": 1.1, "centre's_neighbours": [{"atoms": "Ga2–As5", "group": "AsH₂, which leaves", "length_ang": 2.421, "bond_order": 0.98, "charge": -0.11}, {"atoms": "Ga2–O1", "group": "OH₂", "length_ang": 1.95, "bond_order": 0.47, "charge": -0.73, "hydrogen_bonds_accepted": 0, "angle_from_the_leaving_atom": 112}, {"atoms": "Ga2–O3", "group": "OH", "length_ang": 1.885, "bond_order": 0.58, "charge": -0.84, "hydrogen_bonds_accepted": 2, "angle_from_the_leaving_atom": 122}, {"atoms": "Ga2–F6", "group": "F", "length_ang": 1.863, "bond_order": 0.52, "charge": -0.62, "hydrogen_bonds_accepted": 1, "angle_from_the_leaving_atom": 114}]}, {"point": "saddle 2", "what": "Between the two ends of its descents, H26 moves from O10 to As5 and H27 moves from O12 to O10.", "unstable_mode_per_cm": "880i", "that_mode_mostly_changes": ["O10–H26", "As5–H26"], "free_energy_at_25_C_kJ_per_mol": {"ωB97M-V": 45.7, "PBE0-D3(BJ)": 34.8, "r²SCAN-D4": 29.3, "LC-ωPBE-D3(BJ)": 34.1, "ωB97M-V in C-PCM": 55.6}, "energy_without_thermal_terms_by_ωB97M-V_kJ_per_mol": -23.6, "centre": "Ga2", "centre's_charge": 1.17, "centre's_neighbours": [{"atoms": "Ga2–As5", "group": "AsH₃, which leaves", "length_ang": 2.428, "bond_order": 0.83, "charge": 0.17}, {"atoms": "Ga2–O1", "group": "OH", "length_ang": 1.859, "bond_order": 0.66, "charge": -0.89, "hydrogen_bonds_accepted": 1, "angle_from_the_leaving_atom": 110}, {"atoms": "Ga2–O4", "group": "OH", "length_ang": 1.869, "bond_order": 0.61, "charge": -0.85, "hydrogen_bonds_accepted": 2, "angle_from_the_leaving_atom": 113}, {"atoms": "Ga2–F6", "group": "F", "length_ang": 1.865, "bond_order": 0.51, "charge": -0.62, "hydrogen_bonds_accepted": 1, "angle_from_the_leaving_atom": 108}], "other_changing_bonds": [{"atoms": "As5–H26", "length_ang": 1.671, "bond_order": 0.66}, {"atoms": "O10–H26", "length_ang": 1.379, "bond_order": 0.28}]}, {"point": "intermediate 2", "what": "an intermediate with the bond whole, and a new group other than water on the metal", "molecules": "AsGaH₇O₃F + 6 H₂O", "free_energy_at_25_C_kJ_per_mol": {"ωB97M-V": -3.3, "PBE0-D3(BJ)": 7.3, "r²SCAN-D4": -6.9, "LC-ωPBE-D3(BJ)": -0.7, "ωB97M-V in C-PCM": 0.4}, "energy_without_thermal_terms_by_ωB97M-V_kJ_per_mol": -76.3, "centre": "Ga2", "centre's_charge": 1.25, "centre's_neighbours": [{"atoms": "Ga2–As5", "group": "AsH₃, which leaves", "length_ang": 2.799, "bond_order": 0.42, "charge": 0.29}, {"atoms": "Ga2–O1", "group": "OH₂", "length_ang": 2.025, "bond_order": 0.39, "charge": -0.71, "hydrogen_bonds_accepted": 0, "angle_from_the_leaving_atom": 172}, {"atoms": "Ga2–O3", "group": "OH", "length_ang": 1.857, "bond_order": 0.65, "charge": -0.88, "hydrogen_bonds_accepted": 1, "angle_from_the_leaving_atom": 92}, {"atoms": "Ga2–O4", "group": "OH", "length_ang": 1.853, "bond_order": 0.65, "charge": -0.91, "hydrogen_bonds_accepted": 1, "angle_from_the_leaving_atom": 85}, {"atoms": "Ga2–F6", "group": "F", "length_ang": 1.859, "bond_order": 0.5, "charge": -0.61, "hydrogen_bonds_accepted": 1, "angle_from_the_leaving_atom": 83}]}, {"point": "saddle 3", "what": "Between the two ends of its descents, Ga2–As5 breaks.", "unstable_mode_per_cm": "37i", "that_mode_mostly_changes": ["Ga2–As5"], "free_energy_at_25_C_kJ_per_mol": {"ωB97M-V": -4.6, "PBE0-D3(BJ)": 6.9, "r²SCAN-D4": -6.9, "LC-ωPBE-D3(BJ)": 0.2, "ωB97M-V in C-PCM": -3.4}, "energy_without_thermal_terms_by_ωB97M-V_kJ_per_mol": -76.4, "note": "By ωB97M-V, with the thermal terms, it lies under a neighbouring minimum, and so is no barrier from that side.", "centre": "Ga2", "centre's_charge": 1.3, "centre's_neighbours": [{"atoms": "Ga2–As5", "group": "AsH₃, which leaves", "length_ang": 3.041, "bond_order": 0.29, "charge": 0.23}, {"atoms": "Ga2–O1", "group": "OH₂", "length_ang": 1.989, "bond_order": 0.42, "charge": -0.71, "hydrogen_bonds_accepted": 0, "angle_from_the_leaving_atom": 173}, {"atoms": "Ga2–O3", "group": "OH", "length_ang": 1.846, "bond_order": 0.66, "charge": -0.88, "hydrogen_bonds_accepted": 1, "angle_from_the_leaving_atom": 88}, {"atoms": "Ga2–O4", "group": "OH", "length_ang": 1.842, "bond_order": 0.67, "charge": -0.91, "hydrogen_bonds_accepted": 1, "angle_from_the_leaving_atom": 81}, {"atoms": "Ga2–F6", "group": "F", "length_ang": 1.844, "bond_order": 0.52, "charge": -0.6, "hydrogen_bonds_accepted": 1, "angle_from_the_leaving_atom": 80}], "other_imaginary_modes_counted_as_real_per_cm": ["53i"]}, {"point": "the products' complex", "molecules": "GaH₆O₄F + AsH₃ + 5 H₂O", "free_energy_at_25_C_kJ_per_mol": {"ωB97M-V": -24.5, "PBE0-D3(BJ)": -10.6, "r²SCAN-D4": -28.8, "LC-ωPBE-D3(BJ)": -19.0, "ωB97M-V in C-PCM": -24.4}, "energy_without_thermal_terms_by_ωB97M-V_kJ_per_mol": -97.3, "centre": "Ga2", "centre's_charge": 1.36, "centre's_neighbours": [{"atoms": "Ga2–As5", "group": "AsH₃, which leaves", "length_ang": 4.298, "bond_order": 0, "charge": 0.12}, {"atoms": "Ga2–O1", "group": "OH", "length_ang": 1.872, "bond_order": 0.59, "charge": -0.86, "hydrogen_bonds_accepted": 2}, {"atoms": "Ga2–O3", "group": "OH₂", "length_ang": 2.054, "bond_order": 0.36, "charge": -0.7, "hydrogen_bonds_accepted": 0}, {"atoms": "Ga2–O4", "group": "OH", "length_ang": 1.86, "bond_order": 0.63, "charge": -0.89, "hydrogen_bonds_accepted": 1}, {"atoms": "Ga2–F6", "group": "F", "length_ang": 1.836, "bond_order": 0.55, "charge": -0.65, "hydrogen_bonds_accepted": 0}, {"atoms": "Ga2–O9", "group": "OH₂", "length_ang": 2.107, "bond_order": 0.34, "charge": -0.71, "hydrogen_bonds_accepted": 0}], "imaginary_modes_counted_as_real_per_cm": ["9i"]}], "barrier": {"at_25_C_kJ_per_mol": {"ωB97M-V": 74.5, "PBE0-D3(BJ)": 68.3, "r²SCAN-D4": 65.8, "LC-ωPBE-D3(BJ)": 58.3, "ωB97M-V in C-PCM": 92.9}, "range_over_the_methods_kJ_per_mol": 34.6, "that_range_as_percent_of_ωB97M-V's_barrier": 46, "by_ωB97M-V_it_runs": "from intermediate 1 to saddle 2", "its_parts_by_ωB97M-V_kJ_per_mol": {"energy_in_a_vacuum": 112.6, "the_continuum": -25.9, "zero_point_energy": -13.9, "thermal_enthalpy": -0.6, "minus_T_times_entropy": 2.2}, "the_same_rise_by_the_structures'_B3LYP-D4_kJ_per_mol": 70.3}, "rates": [{"celsius": 25, "barrier_by_ωB97M-V_kJ_per_mol": 74.5, "log10_of_the_rate_per_second_with_1_mol_per_L_of_etchant": {"ωB97M-V": -0.3, "PBE0-D3(BJ)": 0.8, "r²SCAN-D4": 1.3, "LC-ωPBE-D3(BJ)": 2.6, "ωB97M-V in C-PCM": -3.5}}, {"celsius": 80, "barrier_by_ωB97M-V_kJ_per_mol": 74.7, "log10_of_the_rate_per_second_with_1_mol_per_L_of_etchant": {"ωB97M-V": 1.8, "PBE0-D3(BJ)": 2.7, "r²SCAN-D4": 3.1, "LC-ωPBE-D3(BJ)": 4.2, "ωB97M-V in C-PCM": -0.9}}], "another_path": {"mechanism": "binding first: the metal takes a new group, beside its waters or in place of one, and the bond breaks afterwards", "points": ["the reactants' complex", {"point": "saddle 4", "what": "Between the two ends of its descents, H19 moves from F6 to As5.", "unstable_mode_per_cm": "425i", "that_mode_mostly_changes": ["F6–H19", "As5–H19"], "free_energy_at_25_C_kJ_per_mol": {"ωB97M-V": 55.4, "PBE0-D3(BJ)": 41.8, "r²SCAN-D4": 35.8, "LC-ωPBE-D3(BJ)": 41.4, "ωB97M-V in C-PCM": 70.6}, "energy_without_thermal_terms_by_ωB97M-V_kJ_per_mol": -20.7, "centre": "Ga2", "centre's_charge": 1.16, "centre's_neighbours": [{"atoms": "Ga2–As5", "group": "AsH₃, which leaves", "length_ang": 2.426, "bond_order": 0.82, "charge": 0.22}, {"atoms": "Ga2–O1", "group": "OH", "length_ang": 1.849, "bond_order": 0.69, "charge": -0.87, "hydrogen_bonds_accepted": 1, "angle_from_the_leaving_atom": 123}, {"atoms": "Ga2–O3", "group": "OH", "length_ang": 1.867, "bond_order": 0.62, "charge": -0.85, "hydrogen_bonds_accepted": 2, "angle_from_the_leaving_atom": 112}, {"atoms": "Ga2–O4", "group": "OH₂", "length_ang": 1.942, "bond_order": 0.47, "charge": -0.73, "hydrogen_bonds_accepted": 0, "angle_from_the_leaving_atom": 102}], "other_changing_bonds": [{"atoms": "As5–H19", "length_ang": 1.623, "bond_order": 0.73}, {"atoms": "F6–H19", "length_ang": 1.379, "bond_order": 0.21}]}, {"point": "intermediate 3", "what": "an intermediate with the bond whole, and no new group other than water on the metal", "molecules": "AsGaH₉O₄⁺ + F⁻ + 5 H₂O", "free_energy_at_25_C_kJ_per_mol": {"ωB97M-V": 15.5, "PBE0-D3(BJ)": 19.8, "r²SCAN-D4": 5.3, "LC-ωPBE-D3(BJ)": 11.8, "ωB97M-V in C-PCM": 25.0}, "energy_without_thermal_terms_by_ωB97M-V_kJ_per_mol": -61.6, "centre": "Ga2", "centre's_charge": 1.23, "centre's_neighbours": [{"atoms": "Ga2–As5", "group": "AsH₃, which leaves", "length_ang": 2.729, "bond_order": 0.47, "charge": 0.31}, {"atoms": "Ga2–O1", "group": "OH", "length_ang": 1.845, "bond_order": 0.7, "charge": -0.93, "hydrogen_bonds_accepted": 0, "angle_from_the_leaving_atom": 93}, {"atoms": "Ga2–O3", "group": "OH₂", "length_ang": 1.938, "bond_order": 0.47, "charge": -0.73, "hydrogen_bonds_accepted": 0, "angle_from_the_leaving_atom": 87}, {"atoms": "Ga2–O4", "group": "OH", "length_ang": 1.863, "bond_order": 0.63, "charge": -0.88, "hydrogen_bonds_accepted": 1, "angle_from_the_leaving_atom": 86}, {"atoms": "Ga2–O8", "group": "OH₂", "length_ang": 2.043, "bond_order": 0.37, "charge": -0.71, "hydrogen_bonds_accepted": 0, "angle_from_the_leaving_atom": 177}], "imaginary_modes_counted_as_real_per_cm": ["55i"]}, {"point": "saddle 5", "what": "Between the two ends of its descents, Ga2–F6 forms.", "unstable_mode_per_cm": "94i", "that_mode_mostly_changes": ["Ga2–F6"], "free_energy_at_25_C_kJ_per_mol": {"ωB97M-V": 43.6, "PBE0-D3(BJ)": 52.8, "r²SCAN-D4": 36.4, "LC-ωPBE-D3(BJ)": 39.1, "ωB97M-V in C-PCM": 51.6}, "energy_without_thermal_terms_by_ωB97M-V_kJ_per_mol": -32.4, "centre": "Ga2", "centre's_charge": 1.13, "centre's_neighbours": [{"atoms": "Ga2–As5", "group": "AsH₃, which leaves", "length_ang": 2.517, "bond_order": 0.65, "charge": 0.4}, {"atoms": "Ga2–O1", "group": "OH₂", "length_ang": 2.06, "bond_order": 0.38, "charge": -0.72, "hydrogen_bonds_accepted": 0, "angle_from_the_leaving_atom": 87}, {"atoms": "Ga2–O3", "group": "OH", "length_ang": 1.877, "bond_order": 0.62, "charge": -0.88, "hydrogen_bonds_accepted": 1, "angle_from_the_leaving_atom": 107}, {"atoms": "Ga2–O4", "group": "OH", "length_ang": 1.873, "bond_order": 0.62, "charge": -0.89, "hydrogen_bonds_accepted": 1, "angle_from_the_leaving_atom": 145}, {"atoms": "Ga2–F6", "group": "F", "length_ang": 2.543, "bond_order": 0.15, "charge": -0.67, "hydrogen_bonds_accepted": 2, "angle_from_the_leaving_atom": 71}, {"atoms": "Ga2–O8", "group": "OH₂", "length_ang": 2.172, "bond_order": 0.3, "charge": -0.71, "hydrogen_bonds_accepted": 0, "angle_from_the_leaving_atom": 85}]}, "intermediate 2", "saddle 3", "the products' complex"], "barrier_at_25_C_kJ_per_mol": {"ωB97M-V": 84.2, "PBE0-D3(BJ)": 86.2, "r²SCAN-D4": 72.8, "LC-ωPBE-D3(BJ)": 65.5, "ωB97M-V in C-PCM": 107.9}}, "net_reaction": {"about": "That bond's reaction with the neutral reagent, between separate molecules in the continuum with no explicit water, each at 1 mol/L but for water, which is pure. Against eight measured equilibria, ωB97M-V's net reactions are 28 kJ/mol (109%) too favourable for the four in which HF replaces a borate's OH, and 6 (47%) off on average for the rest. Against the NBS tables (Wagman et al., J. Phys. Chem. Ref. Data 11, Suppl. 2, 1982), ωB97M-V in SMD hydrates a lone HF 14 kJ/mol (43%) too weakly, and a water 4 kJ/mol (16%) too strongly, which by itself makes the side with HF too high.", "smiles": "F + [OH][Ga]([OH])(<-[OH2])[AsH2] >> [AsH3] + [OH][Ga]([OH])(<-[OH2])[F]", "free_energy_at_25_C_kJ_per_mol": {"ωB97M-V": -44.9, "PBE0-D3(BJ)": -34.4, "r²SCAN-D4": -46.0, "LC-ωPBE-D3(BJ)": -45.8, "CCSD(T)": -40.4, "ωB97M-V in C-PCM": -43.2}, "energy_without_thermal_terms_by_ωB97M-V_kJ_per_mol": -36.1}, "other_saddles_or_held_points": {"about": "These are the structures' own B3LYP-D4 energies, with no thermal terms, above the reactants' complex. None is on the paths above.", "list": [{"between": ["the products' complex", "intermediate 3"], "is_a_saddle": true, "energy_kJ_per_mol": 86.4, "changing_bonds_ang": ["Ga–F 2.57"]}]}, "starts_in_the_search": 9025, "series": ["Ga(OH)₂(H₂O) bound to an element of group V, in which what changes is the group that leaves", "M(OH)₂(H₂O)–AsH₂, in which what changes is the element M", "Ga(OH)₂(H₂O)–AsH₂ with each etchant"], "structures_ang": {"the separate cluster": ["O 1.204 1.830 0.206", "Ga 0.105 0.478 -0.433", "O -0.895 -0.061 1.330", "O -1.271 1.436 -1.225", "As 0.986 -1.588 -1.354", "H 2.050 1.479 0.519", "H -0.441 -0.756 1.840", "H -1.039 0.674 1.952", "H -1.886 0.853 -1.692", "H 1.527 -2.030 0.004", "H -0.340 -2.316 -1.146"], "the reactants' complex": ["O 0.258 -1.262 1.340", "Ga 0.824 -1.860 -0.437", "O -0.738 -2.688 -1.004", "O -1.447 1.006 -1.869", "As 3.048 -2.802 -0.366", "F 2.338 1.462 -0.191", "O 0.964 3.529 0.570", "O -1.538 2.549 0.424", "O -2.019 -0.004 1.386", "O 2.178 0.333 2.139", "O -2.892 -1.161 -0.965", "O 0.864 -0.146 -1.376", "H 0.969 -0.662 1.736", "H -0.587 -3.282 -1.754", "H -2.086 0.286 -1.662", "H -1.538 1.634 -1.114", "H 2.542 -4.134 0.182", "H 2.955 -3.277 -1.814", "H -0.028 0.294 -1.566", "H 1.524 2.754 0.282", "H 1.248 3.725 1.475", "H -0.634 2.955 0.528", "H -2.174 3.271 0.544", "H -1.860 0.932 1.120", "H -0.625 -0.754 1.371", "H 2.983 -0.176 2.315", "H 2.331 0.780 1.258", "H -2.147 -1.825 -1.039", "H -3.709 -1.619 -1.210", "H 1.470 0.545 -0.913", "H -2.476 -0.405 0.610"], "saddle 1": ["O 0.342 -1.322 1.006", "Ga 0.923 -1.294 -0.867", "O -0.638 -2.228 -1.422", "O -1.937 1.332 -1.589", "As 3.008 -2.346 -1.520", "F 2.311 0.470 -0.052", "O 1.275 2.645 0.961", "O -1.407 2.413 0.884", "O -1.921 -0.207 1.562", "O 2.489 -0.464 2.346", "O -2.930 -1.103 -0.825", "O 0.452 0.385 -1.825", "H 1.041 -1.021 1.650", "H -0.580 -2.471 -2.357", "H -2.457 0.522 -1.375", "H -1.856 1.812 -0.731", "H 3.476 -2.482 -0.075", "H 2.407 -3.750 -1.537", "H -0.502 0.752 -1.742", "H 1.690 1.832 0.561", "H 1.617 3.388 0.443", "H -0.422 2.554 0.921", "H -1.811 3.186 1.308", "H -1.795 0.758 1.399", "H -0.539 -0.861 1.243", "H 2.597 -0.009 1.467", "H 2.342 0.246 2.988", "H -2.100 -1.608 -1.096", "H -3.692 -1.650 -1.067", "H 1.061 1.047 -1.446", "H -2.443 -0.526 0.789"], "intermediate 1": ["O -0.381 -1.605 0.369", "Ga 0.625 -1.780 -1.291", "O 0.511 -0.021 -1.960", "O -2.105 0.462 -2.496", "As -0.070 -3.703 -2.588", "F 2.356 -1.900 -0.613", "O 1.127 1.883 -0.193", "O -1.121 2.192 1.281", "O 2.956 0.175 1.054", "O 0.926 -0.977 2.521", "O -0.623 0.979 3.679", "O -2.420 0.008 0.204", "H -1.189 -0.988 0.320", "H 1.016 0.073 -2.782", "H -1.134 0.289 -2.382", "H -2.427 -0.272 -3.040", "H -1.372 -3.011 -2.987", "H 0.661 -3.202 -3.832", "H -2.057 0.838 0.595", "H 0.901 1.211 -0.900", "H 1.459 2.661 -0.666", "H -0.294 2.175 0.730", "H -1.482 3.088 1.201", "H 2.872 -0.572 0.423", "H 0.137 -1.361 1.214", "H 1.707 -0.514 2.131", "H 0.407 -0.274 2.986", "H -0.134 1.573 4.268", "H -0.813 1.514 2.870", "H -2.441 0.182 -0.768", "H 2.401 0.879 0.649"], "saddle 2": ["O -1.869 0.578 2.568", "Ga -1.663 0.550 0.721", "O 2.117 -0.056 -2.149", "O -0.485 1.872 0.122", "As -1.035 -1.673 -0.028", "F -3.290 0.997 -0.073", "O 2.205 1.484 0.260", "O -2.913 0.423 -2.733", "O -0.219 1.248 -2.531", "O 1.955 -2.112 -0.386", "O 0.199 -0.944 3.471", "O 2.450 -0.740 1.859", "H -1.843 1.482 2.919", "H 2.669 -0.013 -2.944", "H -0.788 2.766 0.342", "H 1.232 1.668 0.262", "H -1.679 -2.626 0.940", "H -1.844 -1.945 -1.264", "H -2.996 -0.540 -2.807", "H 2.346 1.022 -0.593", "H -3.134 0.616 -1.795", "H 2.100 -1.417 -1.081", "H 1.236 0.334 -2.398", "H -0.296 1.572 -1.599", "H -1.110 0.875 -2.714", "H 0.586 -2.016 -0.253", "H 2.216 -1.672 0.477", "H -0.555 -0.355 3.203", "H 0.390 -0.710 4.391", "H 2.373 0.124 1.382", "H 1.646 -0.792 2.430"], "intermediate 2": ["O -1.446 0.606 -0.787", "Ga -0.399 0.278 0.915", "O -0.579 2.039 1.475", "O 1.127 -0.419 0.128", "As 0.801 -0.483 3.326", "F -1.737 -0.890 1.461", "O -0.225 2.516 -2.231", "O 1.222 0.234 -2.698", "O 0.446 -3.013 -0.500", "O 0.693 3.814 -0.079", "O -0.952 -1.493 -2.379", "O -1.265 -3.523 1.672", "H -1.076 1.354 -1.333", "H -0.295 2.150 2.394", "H 1.199 -0.155 -0.812", "H 2.001 0.311 -3.268", "H 0.076 -0.338 4.645", "H 2.118 0.122 3.757", "H 1.192 -1.935 3.475", "H 0.153 3.097 -1.514", "H -1.377 -0.202 -1.376", "H -0.702 3.097 -2.843", "H 0.802 1.125 -2.682", "H 0.772 -2.127 -0.201", "H -0.142 -3.308 0.230", "H 1.647 3.698 0.040", "H 0.267 3.166 0.550", "H -0.169 -1.003 -2.714", "H -0.558 -2.144 -1.750", "H -2.077 -4.000 1.444", "H -1.514 -2.571 1.652"], "saddle 3": ["O -1.478 0.583 -0.850", "Ga -0.440 0.294 0.821", "O -0.586 2.019 1.461", "O 1.104 -0.453 0.150", "As 0.904 -0.436 3.449", "F -1.677 -0.882 1.516", "O -0.254 2.500 -2.238", "O 1.274 0.247 -2.638", "O 0.385 -3.029 -0.545", "O 0.618 3.844 -0.095", "O -0.926 -1.470 -2.436", "O -1.344 -3.550 1.606", "H -1.118 1.346 -1.388", "H -0.278 2.080 2.378", "H 1.236 -0.185 -0.784", "H 2.064 0.340 -3.190", "H 0.293 -0.217 4.822", "H 2.297 0.029 3.835", "H 1.185 -1.914 3.651", "H 0.104 3.096 -1.522", "H -1.381 -0.223 -1.449", "H -0.709 3.069 -2.877", "H 0.834 1.128 -2.638", "H 0.722 -2.158 -0.218", "H -0.218 -3.332 0.170", "H 1.577 3.767 0.022", "H 0.222 3.186 0.540", "H -0.125 -0.988 -2.738", "H -0.561 -2.137 -1.804", "H -2.183 -3.970 1.361", "H -1.539 -2.586 1.629"], "the products' complex": ["O 0.985 -0.449 0.083", "Ga 0.256 0.578 -1.302", "O -0.302 2.093 -0.033", "O -1.529 0.408 -1.797", "As 2.675 2.764 1.499", "F 1.402 1.747 -2.134", "O -0.290 -3.161 -2.163", "O -2.926 -0.652 0.212", "O 0.791 -0.830 -2.776", "O 0.605 -0.072 2.718", "O -0.846 -2.497 0.413", "O -1.760 1.145 1.948", "H 1.757 -0.956 -0.211", "H 0.490 2.474 0.405", "H 1.195 0.633 3.025", "H -0.898 1.782 0.721", "H 3.683 3.900 1.607", "H 3.698 1.757 0.994", "H 2.827 2.346 2.955", "H -0.578 -2.997 -1.224", "H -1.002 0.658 2.352", "H -1.107 -3.324 -2.659", "H -1.628 -0.176 -2.563", "H 0.408 -1.742 -2.588", "H 1.748 -0.948 -2.887", "H -2.491 -0.242 -0.592", "H 0.832 -0.194 1.758", "H -3.869 -0.732 0.006", "H -1.691 -1.998 0.404", "H -2.272 0.466 1.449", "H -0.164 -1.782 0.376"], "saddle 4": ["O -2.356 0.733 1.771", "Ga -0.812 0.982 0.785", "O 0.517 -0.135 1.471", "O -1.140 0.233 -0.977", "As 0.058 3.184 0.257", "F 2.339 2.498 -1.529", "O -1.846 -2.259 -0.749", "O -3.457 -1.711 1.404", "O 0.940 0.435 -2.514", "O 2.544 -1.543 -1.387", "O 2.976 0.611 0.340", "O 0.632 -2.586 0.383", "H -2.991 1.455 1.652", "H 0.568 -0.096 2.438", "H -1.430 -0.743 -0.953", "H -0.337 0.309 -1.603", "H 0.419 3.908 1.519", "H -1.024 4.052 -0.315", "H 1.325 2.999 -0.740", "H -2.479 -2.162 0.006", "H -1.003 -2.560 -0.334", "H -4.394 -1.602 1.180", "H -3.115 -0.789 1.554", "H 1.496 -0.329 -2.225", "H 1.450 1.228 -2.211", "H 1.906 -2.043 -0.831", "H 2.854 -0.830 -0.779", "H 2.778 1.329 -0.304", "H 2.114 0.412 0.776", "H 0.596 -1.720 0.877", "H 0.871 -3.259 1.038"], "intermediate 3": ["O -2.598 2.326 1.370", "Ga -1.176 1.199 1.029", "O -0.834 0.839 -0.844", "O 0.024 0.468 2.252", "As 0.602 3.257 0.798", "F -1.645 -1.150 -2.078", "O 2.239 -0.362 1.049", "O -2.435 -0.397 1.235", "O 1.240 -2.748 0.015", "O 1.700 0.575 -1.479", "O 0.823 -1.810 -2.601", "O -1.533 -2.551 0.121", "H -2.339 3.257 1.323", "H -1.240 0.013 -1.314", "H -0.359 -0.306 2.693", "H 0.948 -2.224 -3.467", "H 0.404 4.304 -0.270", "H 2.059 2.954 0.550", "H 1.201 -2.523 -0.940", "H 2.038 0.279 -0.601", "H 3.018 -0.235 1.610", "H -3.315 -0.264 0.847", "H -2.077 -1.275 0.861", "H 0.764 4.176 1.984", "H 1.656 -1.959 0.431", "H 1.556 -0.258 -1.983", "H 0.148 0.829 -1.087", "H 1.452 -0.018 1.565", "H -0.149 -1.604 -2.518", "H -1.622 -2.140 -0.779", "H -0.555 -2.651 0.228"], "saddle 5": ["O -1.267 1.007 -0.463", "Ga 0.073 -0.082 0.660", "O 0.821 1.482 1.378", "O 1.150 -0.617 -0.776", "As -1.858 -0.714 2.146", "F -0.971 -2.221 -0.235", "O -0.048 2.784 -2.006", "O 1.245 -1.312 2.012", "O 1.743 0.899 -2.868", "O 1.137 3.856 0.235", "O -2.628 -0.937 -1.713", "O 0.311 -3.722 1.395", "H -0.831 1.673 -1.081", "H 1.392 1.296 2.137", "H 0.741 -1.439 -1.093", "H 2.188 -1.239 1.790", "H -3.197 -0.771 1.474", "H -2.143 0.194 3.310", "H -1.784 -2.052 2.816", "H 0.647 2.198 -2.395", "H -1.825 0.403 -1.026", "H 0.416 3.271 -1.281", "H 1.008 -2.275 1.863", "H 1.552 0.317 -2.074", "H 2.679 1.136 -2.793", "H 1.071 2.972 0.698", "H 2.086 4.023 0.137", "H -2.398 -1.057 -2.646", "H -2.018 -1.547 -1.205", "H 0.936 -4.281 0.909", "H -0.226 -3.246 0.696"]}, "run_times": ["search by a learned potential (OrbMol-v2) plus a model of solvation (31 atoms): 1,050 s on 32 vCPUs (AMD EPYC).", "convergence of saddles, with the descents to their ends, by B3LYP-D4 in C-PCM water, in PySCF, 7 runs (31 atoms): 808 to 2,670 s each on 16 vCPUs (AMD EPYC, Intel Xeon).", "relaxation of the lowest candidates by B3LYP-D4 in C-PCM water, in PySCF, 8 runs (31 atoms): 230 to 895 s each on 16 vCPUs (AMD EPYC, Intel Xeon).", "search by a learned potential (OrbMol-v2) plus a model of solvation, 5 runs (11 to 31 atoms): 94 to 2,266 s each on 16 vCPUs (AMD EPYC, Intel Xeon).", "vibrations by B3LYP-D4 in C-PCM water, in PySCF, 13 runs (31 atoms): 776 to 1,319 s each on 32 vCPUs (AMD EPYC, Intel Xeon).", "def2-TZVPD single points in PySCF, in four functionals in SMD water, and in ωB97M-V also in C-PCM and a vacuum, 13 runs (31 atoms): 790 to 1,419 s each on 8 vCPUs (AMD EPYC, Intel Xeon).", "relaxation of the lowest candidates by B3LYP-D4 in C-PCM water, in PySCF, 9 runs (2 to 20 atoms): 12 to 297 s each on 4 vCPUs (AMD EPYC, Intel Xeon).", "vibrations by B3LYP-D4 in C-PCM water, in PySCF, 4 runs (2 to 11 atoms): 7 to 272 s each on 4 vCPUs (AMD EPYC).", "vibrations by B3LYP-D4 in C-PCM water, in PySCF (20 atoms): 299 s on 16 vCPUs (Intel Xeon).", "search by a learned potential (OrbMol-v2) plus a model of solvation, 3 runs (2 to 9 atoms): 11 to 130 s each on 4 vCPUs (AMD EPYC).", "def2-TZVPD single points in PySCF, in four functionals in SMD water, and in ωB97M-V also in C-PCM and a vacuum, 5 runs (2 to 20 atoms): 11 to 288 s each on 4 vCPUs (AMD EPYC)."]}